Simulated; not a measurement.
{"formula": "MnPd6In5", "space_group": "Cmmm", "property": "plasma frequency and Fermi velocity", "method": {"name": "r²SCAN", "program": "The DFT code and BoltzTraP2 26.3.1", "known_error": "In our tests on 28 metals, its plasma frequencies missed the measured ones by 13% in the median and were mostly too high, most of all in the magnets Fe and FeSn, at 1.7 and 2.6 times the measured."}, "notes": ["BoltzTraP2 interpolated the bands from 1134 irreducible k-points. The sums over the Fermi surface are at 300 K, without spin–orbit coupling. The plasma frequency is Drude's, unscreened. All electrons are taken to have one mean free path λ, which isn't calculated. Correlations that make electrons heavier are left out.", "These are the figures of the magnetic order that is given, and can change much with that order.", "The remaining notes are on the crystal's structure and ground state.", "r²SCAN can give a metal moments that are too large, or that the real one lacks, and can choose the wrong order."], "values": {"plasma_frequency_eV": 6.48, "rms_fermi_velocity_1e5_m_per_s": 9.15, "resistivity_times_mean_free_path_1e-16_ohm_m2": 11.1, "lowest_plasma_frequency_eV": 6.3, "highest_plasma_frequency_eV": 6.75, "resistivity_times_mean_free_path_along_best_axis_1e-16_ohm_m2": 10.2, "resistivity_times_mean_free_path_along_worst_axis_1e-16_ohm_m2": 11.6, "spin_polarisation_of_current_percent": 18}, "structure": {"cell": {"a": 4.571, "b": 13.703, "c": 6.533}, "sites": [["Mn", "2a", 0, 0, 0], ["Pd", "4l", 0, 0.5, 0.2497], ["Pd", "8n", 0, 0.1652, 0.2459], ["In", "2d", 0, 0, 0.5], ["In", "4i", 0, 0.3373, 0], ["In", "4j", 0, 0.3328, 0.5]], "relaxed_in": "r²SCAN", "starting_structure": "a calculated one from the Alexandria database"}, "ground_state": {"method": "r²SCAN", "program": "dft", "energy_above_hull_meV_per_atom": 5, "magnetic_order": "ferromagnetic"}, "notes_on_the_results": {"notes": ["The plasma frequency is 6.75 eV along a, 6.39 along c and 6.30 along b, with a root mean square of 6.48.", "The resistivity times λ is 10.2 × 10⁻¹⁶ Ω m² along a, 11.5 along c and 11.6 along b, with a harmonic mean of 11.1.", "The mean plasma frequency is 4.98 eV for the majority spin and 4.16 eV for the minority spin, which add in squares. In these sums the two spins have 0.17 and 0.16 states per eV and atom, with root-mean-square velocities of 9.89 and 8.34 × 10⁵ m/s. With one relaxation time, the current's spin polarisation is 18%, in favour of the majority spin."]}, "run_times": {"this_property": ["r²SCAN single point with band energies, 9 runs (12 atoms, 432 k-points, spin-polarised): from 26 s (bands at 72 k-points) to 51 s (bands at 320 k-points) on 16 vCPUs (AMD EPYC), summing to 5.9 min.", "BoltzTraP2, band interpolation and Boltzmann transport, 4 runs (12 atoms, 16 bands): from 17 s (72 irreducible k-points) to 39 s (430 irreducible k-points) on 4 vCPUs (Intel Xeon), summing to 1.8 min.", "Together these used 1.7 vCPU-hours."]}}